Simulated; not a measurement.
{"formula": "ScRuRhSi", "space_group": "F-43m", "property": "orbital make-up of the electronic states", "method": {"name": "r²SCAN, with Löwdin's projections of the states", "program": "our DFT code", "known_error": "In our tests on 61 crystals, our DFT code and VASP agreed within 0.05 eV on a centre and 1 point on a share nine times in ten, but another choice of orbitals often changes a share by 10 to 60% of itself, and typically moves a centre by 0.1 eV, or by 0.3 for an early metal's d and 0.7 for a metal's p."}, "notes": ["Our DFT code projects the states on free atoms' orbitals, made orthogonal by Löwdin's method, and our own script averages over energy, so counts and shares are approximate.", "A shell's centre is the mean energy of the middle 80% of its filled states, over all its element's atoms, and its marks are the means around their 10% and 90% points. Its count includes its share of the bonds, so a formally empty shell has one too.", "Energies are from the Fermi level, and states are counted down to −12 eV, or −17 for Sc 3d and Si 3p. A shell may have gaps between its marks, so its centre is a mean and needn't be a level. Weight in a distant band can pull a mark far out, and the centre too.", "Densities of states are of both spins, and are converged to about 5%, except beside narrow peaks and in dips. Those at the Fermi level are averaged over about 0.1 eV, so beside a steep edge they take in its tail.", "The rest of the states lies in shells that aren't named, such as most elements' outer s, or in no orbital, as between the atoms. Most metals' empty p shells aren't projected on, so their neighbours' counts and shares take in part of that weight.", "The d shell of Sc is wide enough to take in part of the neighbours' states, so its weight in the filled states and at the Fermi level can be too high."], "values": {"filled_shells": {"Sc 3d": {"electrons_per_atom": 1.9, "centre_eV": -3.27, "lower_mark_eV": -6.6, "upper_mark_eV": -1.1}, "Ru 4d": {"electrons_per_atom": 7.5, "centre_eV": -2.86, "lower_mark_eV": -5.3, "upper_mark_eV": -1.5}, "Rh 4d": {"electrons_per_atom": 8.3, "centre_eV": -3.65, "lower_mark_eV": -5.5, "upper_mark_eV": -2.0}, "Si 3p": {"electrons_per_atom": 2.8, "centre_eV": -4.71, "lower_mark_eV": -6.2, "upper_mark_eV": -1.8}}, "states_at_the_fermi_level_per_eV_per_atom": 0.075, "mean_states_per_eV_per_atom_in_ranges_from_the_fermi_level": {"−1.5 to 0 eV": 0.32, "−0.3 to 0 eV": 0.032, "0 to 0.3 eV": 0.18, "0 to 1.5 eV": 0.57}, "shares_at_the_fermi_level_percent": {"Ru 4d": 47, "Rh 4d": 32, "Sc 3d": 12, "Si 3p": 6, "the rest": 3}, "states_at_the_fermi_level_per_eV_per_atom_of_its_element": {"Sc 3d": 0.036, "Ru 4d": 0.14, "Rh 4d": 0.096, "Si 3p": 0.018}}, "structure": {"cell": {"a": 6.08}, "sites": [["Sc", "4a", 0, 0, 0], ["Ru", "4c", 0.25, 0.25, 0.25], ["Rh", "4d", 0.75, 0.75, 0.75], ["Si", "4b", 0.5, 0.5, 0.5]], "relaxed_in": "r²SCAN", "starting_structure": "a calculated one from the Open Quantum Materials Database"}, "ground_state": {"method": "r²SCAN", "program": "our DFT code", "energy_above_hull_meV_per_atom": 0, "magnetic_order": "none"}, "notes_on_the_results": {"notes": ["Within 1.5 eV of the Fermi level the density of states, per eV and atom and averaged over about 0.1 eV, is highest (1.09) at the lower end of that range. Within 1.5 eV of the Fermi level it is lowest (0.027) at −0.15 eV."]}, "run_times": {"this_property": ["Our DFT code, r²SCAN single point with density of states (4 atoms, 10×10×10 k-mesh, 19×19×19 k-mesh for the density of states): 18 s on 4 vCPUs (AMD EPYC)."]}}